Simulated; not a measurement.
{"material": "amorphous Si₉₀Sr₁₀ oxide", "nominal_atomic_percent": {"O": 65.52, "Si": 31.03, "Sr": 3.45}, "how_its_cells_were_made": "The learned potential PET-MAD-S 1.6 cooled 6 melts of about 100 atoms (starting temperature 4200 to 4500 K) at 91 to 99 K/ps, with its pressure corrected to DFT's, to 45% of their starting temperature, and then to 300 K in a few ps. VASP, in r²SCAN+rVV10 without spin, then relaxed each glass's atoms and volume at 0 K. Springs kept the hot anions from pairing. So fast a quench leaves more disorder than a real glass has, and the composition may really crystallise or unmix.", "cell": "Number 1 of 6. One cell's values scatter about the glass's.", "atoms_in_the_cell": {"O": 65, "Si": 31, "Sr": 3}, "structure": {"method": "A learned potential's quench, last relaxed in r²SCAN+rVV10 by our DFT code.", "cubic_cell_side_angstrom": 11.404, "positions_angstrom": {"O": [[4.88, 8.16, 7.73], [4.74, 2.75, 10.39], [4.88, 7.17, 0.69], [4.81, 3.83, 6.04], [6.33, 7.64, 9.86], [5.39, 2.68, 3.79], [0.66, 6.81, 6.09], [7.54, 7.05, 2.23], [0.72, 6.19, 3.16], [7.71, 0.61, 9.15], [4.73, 10.57, 11.4], [3.82, 6.91, 9.78], [3.22, 5.51, 3.61], [2.17, 11.2, 11.12], [1.61, 3.84, 2.33], [6.79, 9.77, 8.49], [0.35, 1.43, 0.7], [10.19, 8.55, 6.72], [2.72, 8.77, 0.44], [9.61, 6.02, 6.74], [0.56, 9.69, 8.33], [7.22, 4.82, 3.95], [10.35, 1.14, 8.94], [9.27, 0.0, 11.11], [4.32, 1.26, 5.89], [0.77, 1.42, 3.27], [10.37, 7.65, 9.21], [2.46, 6.17, 1.19], [2.33, 7.59, 7.77], [7.05, 5.2, 6.72], [5.77, 5.2, 10.51], [3.29, 9.46, 9.44], [2.99, 4.45, 9.12], [7.36, 2.67, 2.24], [7.93, 0.17, 1.89], [10.47, 10.91, 2.02], [0.35, 0.37, 6.79], [0.26, 3.0, 7.55], [6.08, 3.55, 8.42], [9.44, 10.06, 8.82], [1.46, 9.37, 5.94], [3.22, 7.47, 5.34], [9.8, 5.05, 2.44], [8.44, 5.74, 9.0], [8.2, 1.17, 4.33], [2.89, 2.65, 4.27], [2.81, 11.02, 7.33], [9.79, 1.97, 2.31], [7.44, 0.1, 6.57], [8.51, 9.21, 0.98], [10.02, 7.03, 4.41], [10.67, 5.25, 10.29], [7.11, 2.65, 6.17], [9.56, 1.71, 6.5], [2.17, 2.4, 10.59], [3.5, 7.98, 2.78], [3.28, 2.0, 8.26], [8.76, 6.82, 11.29], [10.19, 7.59, 1.97], [7.32, 3.07, 10.79], [5.51, 6.84, 3.98], [5.27, 0.4, 8.15], [2.79, 1.6, 1.67], [7.51, 7.58, 7.43], [5.79, 4.88, 2.09]], "Si": [[6.38, 8.25, 8.36], [8.12, 1.43, 5.93], [3.31, 10.03, 10.98], [11.11, 1.02, 2.12], [9.25, 0.11, 9.48], [3.37, 7.54, 1.22], [8.15, 6.09, 7.46], [6.56, 6.05, 3.03], [6.24, 3.82, 6.85], [6.07, 3.69, 10.04], [3.89, 0.81, 7.4], [6.78, 11.28, 8.02], [1.98, 5.4, 2.55], [10.51, 6.34, 2.99], [4.32, 2.63, 5.03], [1.94, 1.28, 0.28], [2.06, 2.39, 2.92], [3.57, 8.07, 8.7], [1.29, 10.52, 7.11], [9.62, 6.38, 9.96], [10.5, 8.98, 8.27], [5.22, 6.68, 10.58], [3.3, 2.99, 9.56], [3.88, 6.95, 3.97], [1.93, 7.84, 6.22], [8.31, 1.49, 2.79], [9.11, 10.68, 1.14], [10.45, 7.14, 5.94], [10.91, 1.64, 7.44], [6.4, 3.7, 3.06], [8.74, 7.62, 1.28]], "Sr": [[6.2, 0.89, 11.4], [0.9, 5.06, 8.4], [9.45, 3.83, 0.46]]}}, "density": {"method": "The volume that VASP's r²SCAN+rVV10 gave after the learned potential's quench.", "known_error": "It was 4% from the measured density (root mean square) in 45 oxide glasses and dense films.", "g_per_cm3": 2.43}, "thermal_conductivity": {"method": "Calculated by the harmonic theory of Allen and Feldman, in r²SCAN+rVV10 without spin, by our plane-wave PAW DFT code. That relaxed the cell's atoms again at its volume, to 0.003 eV/Å, and found its force constants by perturbation theory, at 500 eV and Γ. They were interpolated to 4×4×4 wavevectors, with the long-ranged forces of the Born charges. A mode's diffusivity sums its couplings to the others by the heat flux, and we gave that sum's delta function a Gaussian's standard deviation of 1.5 meV, which is four spacings of the lower half of the modes. The modes have Bose–Einstein statistics, and the structure is frozen at every temperature. Anharmonicity, the long free paths of sound waves, any electrons' heat and a film's interfaces are left out.", "known_error": "It usually reads low, and it failed its check on films. For about 55 bulk oxide glasses at room temperature, it gave a median 0.8 of the measured value, and 0.65 to 1.1 for eight in ten. About a quarter of those were measured as diffusivities, which we multiplied by our own heat capacities. For 19 oxide and nitride films the median was 0.8 too, but that range was 0.5 to 1.6, and it predicted the changes between one laboratory's films no better than assuming none. In–Zn and In–Ga–Zn oxides read 0.45 to 0.75, and no oxide of Hf or Zr could be checked. Other temperatures are nearly unchecked, and the cold values can be much lower still, as Si₃N₄'s was at 100 K.", "at_300_k_w_per_m_k": 0.896, "along_x_y_and_z_at_300_k_w_per_m_k": [0.865, 0.891, 0.931], "by_temperature_w_per_m_k": {"100 K": 0.45, "150 K": 0.621, "200 K": 0.741, "250 K": 0.829, "300 K": 0.896, "400 K": 0.989, "500 K": 1.05, "600 K": 1.09}}, "dielectric_response": {"method": "Perturbation theory in r²SCAN+rVV10 by our DFT code, on a shifted 2×2×2 mesh, with the ions' part from the harmonic modes at Γ. One soft mode can dominate that part in a cell.", "known_error": "These weren't themselves checked against measurements. In 356 oxide cells both constants were a median 2% above those of a method in VASP, whose static constant erred by about 25% against measured oxides. That one was 1.6 to 1.8 times too high for five of nine films with much La or Zr, and only 0.4 to 0.6 of the four highest measured constants, those of Nb₂O₅, SrTa₂O₆, LaLuO₃ and a bismuth borate.", "electronic_dielectric_constant": 2.22, "static_dielectric_constant": 4.63, "mean_born_charges_e": {"O": -1.62, "Si": 3.18, "Sr": 2.38}}, "run_times": ["r²SCAN+rVV10 relaxation, perturbation theory with a field and Allen–Feldman sums in our DFT code (99 atoms): 401 s on 16 vCPUs (AMD EPYC)."]}